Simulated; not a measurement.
{"formula": "TiV2MoO6", "space_group": "R3", "property": "band gap", "method": {"name": "HSE06, without phonons or spin–orbit coupling", "program": "our DFT code", "known_error": "In our tests on 44 magnetic insulators of 3d metals, HSE06 missed the measured gap, mostly an edge of absorption, by 0.7 eV on average, and was usually too wide."}, "notes": ["Whether the gap is direct is judged in the zone of the magnetic cell, which is twice as large as the crystal's primitive cell and folds its bands.", "An atomic sphere holds only a third to three quarters of a 4d or 5d ion's spin.", "The remaining notes are on the crystal's structure and ground state.", "In r²SCAN+U, our DFT code puts Mo₂O₃, of which our lists have no measured sample, 0.2 eV per Mo below a mixture of Mo and MoO₂, with the metal at its fitted energy. VASP, whose U acts on other orbitals, puts it 0.1 eV above. So the energy of a reaction in which trivalent Mo changes its valence is unsure by a few tenths of an eV per Mo, which can bear on the energy above the hull.", "The gap in r²SCAN+U may be too narrow, but a U on Mo or W can also open a gap in a crystal that is really a metal.", "r²SCAN+U can choose the wrong magnetic order, or give one to a crystal that really has none."], "caution": "Some of these results are doubtful; see the notes after them.", "structure": {"cell": {"a": 5.093, "c": 14.347}, "sites": [["Ti", "3a", 0, 0, 0], ["V", "3a", 0, 0, 0.1951], ["V", "3a", 0, 0, 0.6988], ["Mo", "3a", 0, 0, 0.5029], ["O", "9b", -0.0076, 0.6917, 0.095], ["O", "9b", 0.0157, 0.3219, 0.6038]], "relaxed_in": "r²SCAN+U (U = 1.4 eV on Ti, 1 eV on V and 2.7 eV on Mo)", "starting_structure": "a calculated one from the Alexandria database"}, "values": {"band_gap_eV": 1.6, "gap_type": "indirect", "least_direct_gap_eV": 1.86, "sizes_of_the_largest_moments_within_atomic_spheres_μB": {"V": 2.02, "Mo": 1.55}}, "ground_state": {"method": "r²SCAN+U", "program": "our DFT code", "energy_above_hull_meV_per_atom": 12, "band_gap_eV": 0.88, "magnetic_order": "antiferromagnetic"}, "notes_on_the_results": {"notes": ["HSE06 can hold up moments and open a false gap in a compound of a 4d or 5d metal that is really a metal, as many ruthenates and molybdates are.", "The remaining notes are on the crystal's structure and ground state.", "The lowest calculated mixture of competing phases rests on the fitted energy of Mo, with which that metal's compounds are usually off by 0.1 eV for each of its atoms, and seldom by over 0.3. Alloys and other metal-rich compounds of Mo are left out in r²SCAN+U, and one of them might lower the mixture."]}, "run_times": {"this_property": ["Our DFT code, HSE06 single point with band energies (20 atoms, 32 k-points, bands at 2 k-points, spin-polarised): 58 s on 16 vCPUs (AMD EPYC)."]}}